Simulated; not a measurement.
{"formula": "KY(SeO3)2", "space_group": "Pnma", "property": "refractive index and optical absorption", "method": {"name": "r²SCAN by independent particles, moved to HSE06's gap, without excitons, local fields, phonons or spin–orbit coupling", "program": "dft", "known_error": "In our tests on 54 crystals with direct gaps over 1.2 eV, it missed the refractive index measured below the gap by 3% on average, while Abbe numbers were about a quarter too high, and absorption near the edge was often only half the measured."}, "notes": ["Local fields, which are strong in a molecule or a molecular ion, would lower the index most along its bonds, and can halve the birefringence.", "Coordinates of k are in the reciprocal axes of the conventional cell.", "The remaining notes are on the crystal's structure and ground state.", "The gap in r²SCAN is typically 20 to 30% too narrow, by our tests."], "values": {"refractive_index_at_long_wavelengths": 1.75, "electronic_permittivity": 3.06, "refractive_index_at_589_nm": 1.78, "refractive_index_at_589_nm_by_polarisation": {"along a": 1.71, "along b": 1.83, "along c": 1.79}, "birefringence_at_long_wavelengths": 0.104, "birefringence_at_589_nm": 0.112, "abbe_number": 40, "onset_of_direct_absorption_at_1_per_μm_eV": 5.91, "onset_above_band_gap_eV": 0.2, "onset_of_direct_absorption_at_10_per_μm_eV": 6.07, "direct_absorption_at_589_nm_per_μm": 0, "efficiency_of_an_ideal_solar_cell_0.5_μm_thick_by_direct_absorption_percent": 0.0}, "structure": {"cell": {"a": 13.432, "b": 5.737, "c": 8.705}, "sites": [["K", "4c", 0.1245, 0.25, 0.0053], ["Y", "4c", 0.4027, 0.25, 0.1925], ["Se", "4c", 0.2057, 0.25, 0.4885], ["Se", "4c", 0.4313, 0.25, 0.7802], ["O", "4c", 0.3255, 0.25, 0.4247], ["O", "4c", 0.475, 0.25, 0.9623], ["O", "8d", 0.0057, 0.5206, 0.2029], ["O", "8d", 0.2085, 0.0186, 0.6101]], "relaxed_in": "r²SCAN", "starting_structure": "a measured one from the Crystallography Open Database"}, "ground_state": {"method": "r²SCAN", "program": "dft", "energy_above_hull_meV_per_atom": 0, "magnetic_order": "none"}, "notes_on_the_results": {"notes": ["Every transition is moved up by 0.96 eV, which makes the least direct gap 5.72 eV, as in HSE06. That is also its band gap, to within 0.02 eV.", "The transition across r²SCAN's least direct gap, at a point near k = (0, 0.08, 0), is forbidden or nearly so: its Kane energy 2|p|²/m is under 0.01 eV. The first transition at that point whose mean Kane energy is 1 eV or more lies 0.55 eV higher.", "Some polarisation reaches 1 per μm at 5.88 eV, and at 5.97 eV all of them do, a spread of 0.09 eV. By axis, it is first reached at 5.97 eV along a, 5.88 eV along b and 5.93 eV along c.", "Up to 13 eV, the mean ε₂, smoothed by 0.1 eV, has peaks of 3.0 at 7.2 eV, 3.7 at 8.1 eV and 3.2 at 12.8 eV.", "The onsets share the error of HSE06's gap. In our tests on crystals other than halides to which it gave 4 to 6 eV, HSE06 missed 14 measured band gaps by 0.4 eV on average, nearly always too narrow, and 28 edges of absorption by as much, either way."]}, "run_times": {"this_property": ["HSE06 single point with band energies (40 atoms, 18 k-points, bands at 8 k-points): 38 s on 32 vCPUs (AMD EPYC).", "r²SCAN single point with independent-particle optics (40 atoms, 36 k-points, 18-point k-mesh for the optics, 331 bands, k·p interpolation between the k-points): 71 s on 16 vCPUs (AMD EPYC).", "r²SCAN single point with independent-particle optics (40 atoms, 36 k-points, 1 k-point for the optics, 102 empty bands): 23 s on 16 vCPUs (AMD EPYC).", "Together these used 45 vCPU-minutes."]}}